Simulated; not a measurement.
{"material": "amorphous Ge₀.₉Sc₀.₁O₁.₄₂N₀.₃₅ on 4H-SiC", "family": "amorphous insulators on GaN and silicon carbide", "design": {"channel": "4H-SiC", "host": "Ge", "guest": "Sc", "share": 0.1, "nitrogen": 0.2}, "what": "one periodic stack of amorphous Ge₀.₉Sc₀.₁O₁.₄₂N₀.₃₅ and 4H-SiC(0001), with two interfaces", "formula": "Sc4C120Ge36H24N16O66Si120", "method": "Quenched from the melt with the learned potential PET-MAD, and partly relaxed in r²SCAN with the channel's inner planes held. The barriers use this stack's line-up, HSE06 edges for the channel, and dielectric-dependent PBE0 edges for the vibrating glass. The channel is two mirrored halves, whose backs are capped with hydrogen and face each other across a gap.", "check_against_measurements": {"summary": "Barriers for holes were compared with 18 photoemission values from three groups, mostly of simple oxides on GaN. A change of insulator within one group's values was 0.63 eV off, against 1.03 eV for predicting no change, but among the metal oxides alone it was hardly better than predicting no change. Barriers for electrons failed the same check (1.6 eV off, no better than no change), and oxynitrides, the interface's own dipole and the other properties are unchecked.", "properties": {"barrier for holes": {"bar": "missed, with an error in a change of 0.63 eV, where 0.5 was allowed and predicting no change gives 1.03", "least_change_taken_as_resolved": "0.65 eV"}}, "failed": {"barrier for electrons": "an error in a change of 1.63 eV, against a bar of 0.50 and 1.60 for predicting no change"}}, "known_limit": "Against 12 measured cases on GaN and SiC, ten of this method's conduction edges were within about 0.8 eV, as often high as low. MgO's was about 3 eV too low, and that of an oxide of Al and Ti 1.5 eV too high. So a change in the barrier for electrons between insulators was no better than predicting none.", "caveats": ["By our own rule, a cell is partly crystallised if its cations' strongest Bragg peak is over half a perfect crystal's. Glassy ones have 0.15 to 0.4 of it, and some lie between.", "The hybrid's gaps of these glasses can miss those of real films by about 2 eV either way. Silica's is 9.9 eV against a measured 8.9 (Afanas'ev and Stesmans, 2000), and MgO's barriers on GaN are 2.3 eV for holes and 0.1 for electrons, against a measured 1.2 and 2.8 (Supardan and colleagues, 2019)."], "quench_ps": 13.8, "partly_crystallised": false, "strongest_bragg_peak_of_the_cations": 0.212, "barriers_ev": {"electrons": -1.254, "holes": 3.26}, "r2scan_gap_at_one_k_point_ev": 0.1, "largest_force_left_ev_angstrom": 0.057, "structure_from_learned_potential": {"lattice_angstrom": [[9.228, 5.328, 0.0], [-9.228, 5.328, 0.0], [0.0, 0.0, 47.555]], "sites_fractional": [["Si", 0.0055, 0.5091, 0.5775], ["Si", 0.1693, 0.8355, 0.576], ["Si", 0.0021, 0.0005, 0.5779], ["Si", 0.1698, 0.3393, 0.5756], ["Si", 0.3372, 0.6707, 0.5733], ["Si", 0.3325, 0.1687, 0.5774], ["Si", 0.4979, 0.5045, 0.5774], ["Si", 0.6657, 0.8378, 0.5757], ["Si", 0.5017, 0.0034, 0.5752], ["Si", 0.6657, 0.3347, 0.5775], ["Si", 0.835, 0.6712, 0.5765], ["Si", 0.8342, 0.1664, 0.5758], ["C", 0.169, 0.6705, 0.5621], ["C", 0.3345, 0.0039, 0.5632], ["C", 0.1668, 0.1691, 0.5637], ["C", 0.3347, 0.503, 0.5617], ["C", 0.5017, 0.8385, 0.5615], ["C", 0.4998, 0.3363, 0.5643], ["C", 0.6668, 0.6693, 0.5637], ["C", 0.8359, 0.001, 0.563], ["C", 0.6679, 0.17, 0.5631], ["C", 0.8339, 0.5019, 0.5645], ["C", 0.0025, 0.8353, 0.5631], ["C", 0.0007, 0.3379, 0.564], ["Si", 0.1665, 0.6671, 0.523], ["Si", 0.3333, 0.0006, 0.5235], ["Si", 0.1665, 0.1667, 0.5238], ["Si", 0.3337, 0.5001, 0.5228], ["Si", 0.5005, 0.8344, 0.5226], ["Si", 0.4998, 0.3339, 0.5241], ["Si", 0.6665, 0.6669, 0.5238], ["Si", 0.8341, 1.0, 0.5235], ["Si", 0.6668, 0.1674, 0.5234], ["Si", 0.8333, 0.5, 0.5241], ["Si", 0.0003, 0.8338, 0.5236], ["Si", 0.0001, 0.3344, 0.5238], ["C", 0.1667, 0.5, 0.5102], ["C", 0.3333, 0.8333, 0.5102], ["C", 0.1667, 1.0, 0.5102], ["C", 0.3333, 0.3333, 0.5102], ["C", 0.5, 0.6667, 0.5102], ["C", 0.5, 0.1667, 0.5102], ["C", 0.6667, 0.5, 0.5102], ["C", 0.8333, 0.8333, 0.5102], ["C", 0.6667, 1.0, 0.5102], ["C", 0.8333, 0.3333, 0.5102], ["C", 0.0, 0.6667, 0.5102], ["C", 0.0, 0.1667, 0.5102], ["Si", 0.1667, 0.5, 0.4704], ["Si", 0.3333, 0.8333, 0.4704], ["Si", 0.1667, 1.0, 0.4704], ["Si", 0.3333, 0.3333, 0.4704], ["Si", 0.5, 0.6667, 0.4704], ["Si", 0.5, 0.1667, 0.4704], ["Si", 0.6667, 0.5, 0.4704], ["Si", 0.8333, 0.8333, 0.4704], ["Si", 0.6667, 1.0, 0.4704], ["Si", 0.8333, 0.3333, 0.4704], ["Si", 0.0, 0.6667, 0.4704], ["Si", 0.0, 0.1667, 0.4704], ["C", 0.1667, 0.6667, 0.4571], ["C", 0.3333, 0.0, 0.4571], ["C", 0.1667, 0.1667, 0.4571], ["C", 0.3333, 0.5, 0.4571], ["C", 0.5, 0.8333, 0.4571], ["C", 0.5, 0.3333, 0.4571], ["C", 0.6667, 0.6667, 0.4571], ["C", 0.8333, 0.0, 0.4571], ["C", 0.6667, 0.1667, 0.4571], ["C", 0.8333, 0.5, 0.4571], ["C", 0.0, 0.8333, 0.4571], ["C", 0.0, 0.3333, 0.4571], ["Si", 0.1667, 0.6667, 0.4174], ["Si", 0.3333, 0.0, 0.4174], ["Si", 0.1667, 0.1667, 0.4174], ["Si", 0.3333, 0.5, 0.4174], ["Si", 0.5, 0.8333, 0.4174], ["Si", 0.5, 0.3333, 0.4174], ["Si", 0.6667, 0.6667, 0.4174], ["Si", 0.8333, 0.0, 0.4174], ["Si", 0.6667, 0.1667, 0.4174], ["Si", 0.8333, 0.5, 0.4174], ["Si", 0.0, 0.8333, 0.4174], ["Si", 0.0, 0.3333, 0.4174], ["C", 1.0, 0.5, 0.4043], ["C", 0.1667, 0.8333, 0.4043], ["C", 0.0, 0.0, 0.4043], ["C", 0.1667, 0.3333, 0.4043], ["C", 0.3333, 0.6667, 0.4043], ["C", 0.3333, 0.1667, 0.4043], ["C", 0.5, 0.5, 0.4043], ["C", 0.6667, 0.8333, 0.4043], ["C", 0.5, 1.0, 0.4043], ["C", 0.6667, 0.3333, 0.4043], ["C", 0.8333, 0.6667, 0.4043], ["C", 0.8333, 0.1667, 0.4043], ["Si", 1.0, 0.5, 0.3645], ["Si", 0.1667, 0.8333, 0.3645], ["Si", 0.0, 0.0, 0.3645], ["Si", 0.1667, 0.3333, 0.3645], ["Si", 0.3333, 0.6667, 0.3645], ["Si", 0.3333, 0.1667, 0.3645], ["Si", 0.5, 0.5, 0.3645], ["Si", 0.6667, 0.8333, 0.3645], ["Si", 0.5, 1.0, 0.3645], ["Si", 0.6667, 0.3333, 0.3645], ["Si", 0.8333, 0.6667, 0.3645], ["Si", 0.8333, 0.1667, 0.3645], ["C", 0.1667, 0.6667, 0.3512], ["C", 0.3333, 0.0, 0.3512], ["C", 0.1667, 0.1667, 0.3512], ["C", 0.3333, 0.5, 0.3512], ["C", 0.5, 0.8333, 0.3512], ["C", 0.5, 0.3333, 0.3512], ["C", 0.6667, 0.6667, 0.3512], ["C", 0.8333, 0.0, 0.3512], ["C", 0.6667, 0.1667, 0.3512], ["C", 0.8333, 0.5, 0.3512], ["C", 0.0, 0.8333, 0.3512], ["C", 0.0, 0.3333, 0.3512], ["H", 0.1667, 0.6667, 0.3287], ["H", 0.3333, 0.0, 0.3287], ["H", 0.1667, 0.1667, 0.3287], ["H", 0.3333, 0.5, 0.3287], ["H", 0.5, 0.8333, 0.3287], ["H", 0.5, 0.3333, 0.3287], ["H", 0.6667, 0.6667, 0.3287], ["H", 0.8333, 0.0, 0.3287], ["H", 0.6667, 0.1667, 0.3287], ["H", 0.8333, 0.5, 0.3287], ["H", 0.0, 0.8333, 0.3287], ["H", 0.0, 0.3333, 0.3287], ["Si", 0.0006, 0.5033, 0.0008], ["Si", 0.1709, 0.8359, 0.9985], ["Si", 0.007, 0.0115, 0.9984], ["Si", 0.1685, 0.3386, 0.0012], ["Si", 0.3343, 0.6658, 0.9996], ["Si", 0.3393, 0.1698, 0.9997], ["Si", 0.4991, 0.4983, 0.9972], ["Si", 0.6699, 0.835, 0.999], ["Si", 0.503, 0.0017, 0.0001], ["Si", 0.6687, 0.3358, 0.0004], ["Si", 0.8348, 0.6734, 0.9983], ["Si", 0.835, 0.1688, 0.0015], ["C", 0.1685, 0.6698, 0.0134], ["C", 0.3347, 0.0004, 0.013], ["C", 0.1712, 0.1713, 0.0129], ["C", 0.3353, 0.5026, 0.0135], ["C", 0.5025, 0.834, 0.0122], ["C", 0.5025, 0.335, 0.0134], ["C", 0.6667, 0.6674, 0.0122], ["C", 0.8368, 0.0021, 0.0132], ["C", 0.668, 0.168, 0.0142], ["C", 0.8344, 0.5058, 0.0125], ["C", 0.0042, 0.8399, 0.0114], ["C", 0.0, 0.3363, 0.0141], ["Si", 0.1671, 0.6675, 0.0528], ["Si", 0.3333, 0.9999, 0.0527], ["Si", 0.1673, 0.1671, 0.0527], ["Si", 0.3342, 0.5007, 0.0527], ["Si", 0.5006, 0.8331, 0.0524], ["Si", 0.5003, 0.3339, 0.0526], ["Si", 0.6664, 0.6663, 0.052], ["Si", 0.834, 0.9999, 0.0528], ["Si", 0.6664, 0.1667, 0.0532], ["Si", 0.8331, 0.5015, 0.0525], ["Si", 0.0008, 0.8347, 0.052], ["Si", 1.0, 0.334, 0.0533], ["C", 0.1667, 0.5, 0.0661], ["C", 0.3333, 0.8333, 0.0661], ["C", 0.1667, 1.0, 0.0661], ["C", 0.3333, 0.3333, 0.0661], ["C", 0.5, 0.6667, 0.0661], ["C", 0.5, 0.1667, 0.0661], ["C", 0.6667, 0.5, 0.0661], ["C", 0.8333, 0.8333, 0.0661], ["C", 0.6667, 1.0, 0.0661], ["C", 0.8333, 0.3333, 0.0661], ["C", 0.0, 0.6667, 0.0661], ["C", 0.0, 0.1667, 0.0661], ["Si", 0.1667, 0.5, 0.1059], ["Si", 0.3333, 0.8333, 0.1059], ["Si", 0.1667, 1.0, 0.1059], ["Si", 0.3333, 0.3333, 0.1059], ["Si", 0.5, 0.6667, 0.1059], ["Si", 0.5, 0.1667, 0.1059], ["Si", 0.6667, 0.5, 0.1059], ["Si", 0.8333, 0.8333, 0.1059], ["Si", 0.6667, 1.0, 0.1059], ["Si", 0.8333, 0.3333, 0.1059], ["Si", 0.0, 0.6667, 0.1059], ["Si", 0.0, 0.1667, 0.1059], ["C", 0.1667, 0.6667, 0.1192], ["C", 0.3333, 0.0, 0.1192], ["C", 0.1667, 0.1667, 0.1192], ["C", 0.3333, 0.5, 0.1192], ["C", 0.5, 0.8333, 0.1192], ["C", 0.5, 0.3333, 0.1192], ["C", 0.6667, 0.6667, 0.1192], ["C", 0.8333, 0.0, 0.1192], ["C", 0.6667, 0.1667, 0.1192], ["C", 0.8333, 0.5, 0.1192], ["C", 0.0, 0.8333, 0.1192], ["C", 0.0, 0.3333, 0.1192], ["Si", 0.1667, 0.6667, 0.1589], ["Si", 0.3333, 0.0, 0.1589], ["Si", 0.1667, 0.1667, 0.1589], ["Si", 0.3333, 0.5, 0.1589], ["Si", 0.5, 0.8333, 0.1589], ["Si", 0.5, 0.3333, 0.1589], ["Si", 0.6667, 0.6667, 0.1589], ["Si", 0.8333, 0.0, 0.1589], ["Si", 0.6667, 0.1667, 0.1589], ["Si", 0.8333, 0.5, 0.1589], ["Si", 0.0, 0.8333, 0.1589], ["Si", 0.0, 0.3333, 0.1589], ["C", 1.0, 0.5, 0.172], ["C", 0.1667, 0.8333, 0.172], ["C", 0.0, 0.0, 0.172], ["C", 0.1667, 0.3333, 0.172], ["C", 0.3333, 0.6667, 0.172], ["C", 0.3333, 0.1667, 0.172], ["C", 0.5, 0.5, 0.172], ["C", 0.6667, 0.8333, 0.172], ["C", 0.5, 1.0, 0.172], ["C", 0.6667, 0.3333, 0.172], ["C", 0.8333, 0.6667, 0.172], ["C", 0.8333, 0.1667, 0.172], ["Si", 1.0, 0.5, 0.2118], ["Si", 0.1667, 0.8333, 0.2118], ["Si", 0.0, 0.0, 0.2118], ["Si", 0.1667, 0.3333, 0.2118], ["Si", 0.3333, 0.6667, 0.2118], ["Si", 0.3333, 0.1667, 0.2118], ["Si", 0.5, 0.5, 0.2118], ["Si", 0.6667, 0.8333, 0.2118], ["Si", 0.5, 1.0, 0.2118], ["Si", 0.6667, 0.3333, 0.2118], ["Si", 0.8333, 0.6667, 0.2118], ["Si", 0.8333, 0.1667, 0.2118], ["C", 0.1667, 0.6667, 0.225], ["C", 0.3333, 0.0, 0.225], ["C", 0.1667, 0.1667, 0.225], ["C", 0.3333, 0.5, 0.225], ["C", 0.5, 0.8333, 0.225], ["C", 0.5, 0.3333, 0.225], ["C", 0.6667, 0.6667, 0.225], ["C", 0.8333, 0.0, 0.225], ["C", 0.6667, 0.1667, 0.225], ["C", 0.8333, 0.5, 0.225], ["C", 0.0, 0.8333, 0.225], ["C", 0.0, 0.3333, 0.225], ["H", 0.1667, 0.6667, 0.2475], ["H", 0.3333, 0.0, 0.2475], ["H", 0.1667, 0.1667, 0.2475], ["H", 0.3333, 0.5, 0.2475], ["H", 0.5, 0.8333, 0.2475], ["H", 0.5, 0.3333, 0.2475], ["H", 0.6667, 0.6667, 0.2475], ["H", 0.8333, 0.0, 0.2475], ["H", 0.6667, 0.1667, 0.2475], ["H", 0.8333, 0.5, 0.2475], ["H", 0.0, 0.8333, 0.2475], ["H", 0.0, 0.3333, 0.2475], ["N", 0.0102, 0.9982, 0.6137], ["O", 0.8103, 0.8283, 0.6595], ["O", 0.2451, 0.2605, 0.9217], ["O", 0.2226, 0.0718, 0.6664], ["O", 0.8282, 0.1695, 0.9668], ["O", 0.3137, 0.3024, 0.8481], ["Ge", 0.8099, 0.871, 0.7304], ["O", 0.9891, 0.2527, 0.9181], ["N", 0.284, 0.9631, 0.7715], ["N", 0.0013, 0.0234, 0.9609], ["Ge", 0.8545, 0.7308, 0.7801], ["O", 0.8062, 0.9351, 0.8578], ["Ge", 0.5281, 0.5875, 0.8029], ["O", 0.4953, 0.7013, 0.6545], ["O", 0.5957, 0.2482, 0.8666], ["Ge", 0.6569, 0.8171, 0.672], ["Ge", 0.4982, 0.8408, 0.629], ["O", 0.5001, 0.9985, 0.6104], ["Ge", 0.7779, 0.3286, 0.8559], ["Ge", 0.031, 0.1671, 0.7273], ["Ge", 0.1658, 0.6551, 0.9506], ["O", 0.0228, 0.7971, 0.6608], ["O", 0.4565, 0.7003, 0.7862], ["O", 0.5318, 0.2255, 0.6678], ["O", 0.1924, 0.6174, 0.7761], ["O", 0.0268, 0.5403, 0.6116], ["O", 0.4836, 0.5104, 0.6113], ["N", 0.8487, 0.0549, 0.7419], ["O", 0.9787, 0.8913, 0.7583], ["Ge", 0.5636, 0.2668, 0.706], ["O", 0.5263, 0.3474, 0.9144], ["N", 0.1894, 0.8339, 0.9608], ["O", 0.6511, 0.3216, 0.6119], ["O", 0.8798, 0.7143, 0.8665], ["O", 0.9901, 0.1767, 0.6594], ["O", 0.1716, 0.9098, 0.717], ["Ge", 0.4091, 0.332, 0.9426], ["Ge", 0.3662, 0.3697, 0.7483], ["Ge", 0.8582, 0.0787, 0.8347], ["O", 0.3438, 0.8426, 0.6501], ["N", 0.3436, 0.161, 0.9637], ["O", 0.6566, 0.9758, 0.6565], ["Ge", 0.8241, 0.1432, 0.6457], ["N", 0.5107, 0.013, 0.9636], ["Ge", 0.785, 0.1078, 0.7728], ["O", 0.3192, 0.6586, 0.9653], ["O", 0.8265, 0.5568, 0.766], ["O", 0.404, 0.8164, 0.7357], ["Ge", 0.5401, 0.2036, 0.9017], ["Ge", 0.091, 0.9323, 0.687], ["O", 0.2189, 0.0332, 0.8235], ["Ge", 0.3437, 0.6571, 0.7538], ["Sc", 0.9511, 0.4825, 0.7923], ["Ge", 0.6785, 0.1714, 0.9522], ["O", 0.8293, 0.671, 0.7115], ["N", 0.7203, 0.6723, 0.8106], ["Ge", 0.1679, 0.9976, 0.7485], ["N", 0.5185, 0.3883, 0.7283], ["Ge", 0.0539, 0.4203, 0.9012], ["O", 0.6803, 0.3271, 0.9661], ["N", 0.9985, 0.7384, 0.8053], ["Ge", 0.3473, 0.0062, 0.9482], ["Ge", 0.9241, 0.8314, 0.6326], ["O", 0.7543, 0.5213, 0.6588], ["Ge", 0.8478, 0.6366, 0.8332], ["Ge", 0.1937, 0.8776, 0.8058], ["Ge", 0.7156, 0.518, 0.7349], ["Sc", 0.3632, 0.0406, 0.641], ["Ge", 0.2236, 0.4051, 0.8457], ["N", 0.8254, 0.4604, 0.828], ["O", 0.7151, 0.7204, 0.7547], ["O", 0.3806, 0.0382, 0.9111], ["O", 0.1538, 0.3374, 0.9674], ["O", 0.8456, 0.7005, 0.9637], ["O", 0.1803, 0.8317, 0.611], ["O", 0.307, 0.3768, 0.6578], ["N", 0.3456, 0.676, 0.6096], ["O", 0.6868, 0.843, 0.9644], ["O", 0.8397, 0.6789, 0.6108], ["Ge", 0.7006, 0.3459, 0.6473], ["O", 0.6566, 0.8145, 0.708], ["O", 0.1978, 0.4504, 0.8786], ["O", 0.8271, 0.1567, 0.6095], ["N", 0.8276, 0.2987, 0.6597], ["O", 0.138, 0.5946, 0.916], ["O", 0.8148, 0.0128, 0.8004], ["O", 0.2028, 0.5472, 0.6517], ["O", 0.0081, 0.5163, 0.9665], ["O", 0.0536, 0.1898, 0.8374], ["O", 0.3265, 0.1571, 0.6121], ["O", 0.9117, 0.41, 0.8815], ["Sc", 0.0442, 0.3982, 0.6768], ["O", 0.3364, 0.5126, 0.7366], ["Ge", 0.3422, 0.5122, 0.6332], ["O", 0.8303, 0.8487, 0.9127], ["Ge", 0.8423, 0.852, 0.9493], ["N", 0.1985, 0.1854, 0.7442], ["O", 0.8828, 0.2933, 0.7776], ["O", 0.6855, 0.1883, 0.9159], ["O", 0.5975, 0.0485, 0.7725], ["O", 0.0878, 0.0122, 0.8777], ["Ge", 0.2898, 0.6461, 0.8107], ["Ge", 0.1932, 0.6804, 0.6293], ["Ge", 0.9014, 0.8777, 0.8796], ["O", 0.1377, 0.4755, 0.8219], ["O", 0.7773, 0.1799, 0.8396], ["O", 0.9751, 0.9897, 0.7053], ["O", 0.4756, 0.0939, 0.7215], ["N", 0.754, 0.395, 0.7129], ["N", 0.4892, 0.4903, 0.9626], ["Ge", 0.0877, 0.2022, 0.9417], ["O", 0.034, 0.5761, 0.6869], ["O", 0.0678, 0.3265, 0.7136], ["Sc", 0.1674, 0.1929, 0.6389], ["O", 0.4321, 0.4247, 0.7838], ["Ge", 0.1734, 0.1204, 0.8486], ["Ge", 0.865, 0.5529, 0.6887], ["Ge", 0.4449, 0.985, 0.7513], ["O", 0.3994, 0.5754, 0.8311], ["O", 0.187, 0.3529, 0.6098], ["O", 0.2944, 0.8044, 0.8224], ["O", 0.649, 0.8461, 0.6095]]}, "structure_after_r2scan": {"lattice_angstrom": [[9.228, 5.328, 0.0], [-9.228, 5.328, 0.0], [0.0, 0.0, 47.555]], "sites_fractional": [["Si", 0.0028, 0.5059, 0.577], ["Si", 0.1678, 0.8329, 0.5756], ["Si", 0.999, 0.9961, 0.5779], ["Si", 0.1672, 0.3356, 0.5755], ["Si", 0.3344, 0.6667, 0.573], ["Si", 0.3312, 0.1662, 0.5772], ["Si", 0.4954, 0.5008, 0.5777], ["Si", 0.6637, 0.8344, 0.5757], ["Si", 0.5006, 0.0005, 0.5751], ["Si", 0.6645, 0.3317, 0.5775], ["Si", 0.8322, 0.6664, 0.5761], ["Si", 0.8325, 0.1636, 0.576], ["C", 0.1672, 0.6678, 0.562], ["C", 0.3336, 0.0015, 0.5633], ["C", 0.1648, 0.1659, 0.5639], ["C", 0.3327, 0.4995, 0.5618], ["C", 0.4998, 0.8353, 0.5616], ["C", 0.4989, 0.334, 0.5646], ["C", 0.6646, 0.6662, 0.5639], ["C", 0.8338, 0.9984, 0.5632], ["C", 0.6668, 0.1675, 0.5634], ["C", 0.8315, 0.4983, 0.5643], ["C", 0.0003, 0.8318, 0.5631], ["C", 0.9987, 0.3348, 0.5641], ["Si", 0.1663, 0.6667, 0.5228], ["Si", 0.3332, 0.0003, 0.5233], ["Si", 0.166, 0.1661, 0.5238], ["Si", 0.3334, 0.4995, 0.5228], ["Si", 0.5002, 0.834, 0.5226], ["Si", 0.4997, 0.3336, 0.5241], ["Si", 0.666, 0.6663, 0.5237], ["Si", 0.8337, 0.9994, 0.5235], ["Si", 0.6666, 0.167, 0.5234], ["Si", 0.8327, 0.4992, 0.5238], ["Si", 1.0, 0.8332, 0.5235], ["Si", 0.9996, 0.3337, 0.5237], ["C", 0.1667, 0.5, 0.5102], ["C", 0.3333, 0.8333, 0.5102], ["C", 0.1667, 1.0, 0.5102], ["C", 0.3333, 0.3333, 0.5102], ["C", 0.5, 0.6667, 0.5102], ["C", 0.5, 0.1667, 0.5102], ["C", 0.6667, 0.5, 0.5102], ["C", 0.8333, 0.8333, 0.5102], ["C", 0.6667, 1.0, 0.5102], ["C", 0.8333, 0.3333, 0.5102], ["C", 0.0, 0.6667, 0.5102], ["C", 0.0, 0.1667, 0.5102], ["Si", 0.1667, 0.5, 0.4704], ["Si", 0.3333, 0.8333, 0.4704], ["Si", 0.1667, 1.0, 0.4704], ["Si", 0.3333, 0.3333, 0.4704], ["Si", 0.5, 0.6667, 0.4704], ["Si", 0.5, 0.1667, 0.4704], ["Si", 0.6667, 0.5, 0.4704], ["Si", 0.8333, 0.8333, 0.4704], ["Si", 0.6667, 1.0, 0.4704], ["Si", 0.8333, 0.3333, 0.4704], ["Si", 0.0, 0.6667, 0.4704], ["Si", 0.0, 0.1667, 0.4704], ["C", 0.1667, 0.6667, 0.4571], ["C", 0.3333, 0.0, 0.4571], ["C", 0.1667, 0.1667, 0.4571], ["C", 0.3333, 0.5, 0.4571], ["C", 0.5, 0.8333, 0.4571], ["C", 0.5, 0.3333, 0.4571], ["C", 0.6667, 0.6667, 0.4571], ["C", 0.8333, 0.0, 0.4571], ["C", 0.6667, 0.1667, 0.4571], ["C", 0.8333, 0.5, 0.4571], ["C", 0.0, 0.8333, 0.4571], ["C", 0.0, 0.3333, 0.4571], ["Si", 0.1667, 0.6667, 0.4174], ["Si", 0.3333, 0.0, 0.4174], ["Si", 0.1667, 0.1667, 0.4174], ["Si", 0.3333, 0.5, 0.4174], ["Si", 0.5, 0.8333, 0.4174], ["Si", 0.5, 0.3333, 0.4174], ["Si", 0.6667, 0.6667, 0.4174], ["Si", 0.8333, 0.0, 0.4174], ["Si", 0.6667, 0.1667, 0.4174], ["Si", 0.8333, 0.5, 0.4174], ["Si", 0.0, 0.8333, 0.4174], ["Si", 0.0, 0.3333, 0.4174], ["C", 1.0, 0.5, 0.4043], ["C", 0.1667, 0.8333, 0.4043], ["C", 0.0, 0.0, 0.4043], ["C", 0.1667, 0.3333, 0.4043], ["C", 0.3333, 0.6667, 0.4043], ["C", 0.3333, 0.1667, 0.4043], ["C", 0.5, 0.5, 0.4043], ["C", 0.6667, 0.8333, 0.4043], ["C", 0.5, 1.0, 0.4043], ["C", 0.6667, 0.3333, 0.4043], ["C", 0.8333, 0.6667, 0.4043], ["C", 0.8333, 0.1667, 0.4043], ["Si", 1.0, 0.5, 0.3645], ["Si", 0.1667, 0.8333, 0.3645], ["Si", 0.0, 0.0, 0.3645], ["Si", 0.1667, 0.3333, 0.3645], ["Si", 0.3333, 0.6667, 0.3645], ["Si", 0.3333, 0.1667, 0.3645], ["Si", 0.5, 0.5, 0.3645], ["Si", 0.6667, 0.8333, 0.3645], ["Si", 0.5, 1.0, 0.3645], ["Si", 0.6667, 0.3333, 0.3645], ["Si", 0.8333, 0.6667, 0.3645], ["Si", 0.8333, 0.1667, 0.3645], ["C", 0.1667, 0.6667, 0.3512], ["C", 0.3333, 0.0, 0.3512], ["C", 0.1667, 0.1667, 0.3512], ["C", 0.3333, 0.5, 0.3512], ["C", 0.5, 0.8333, 0.3512], ["C", 0.5, 0.3333, 0.3512], ["C", 0.6667, 0.6667, 0.3512], ["C", 0.8333, 0.0, 0.3512], ["C", 0.6667, 0.1667, 0.3512], ["C", 0.8333, 0.5, 0.3512], ["C", 0.0, 0.8333, 0.3512], ["C", 0.0, 0.3333, 0.3512], ["H", 0.1667, 0.6667, 0.3287], ["H", 0.3333, 0.0, 0.3287], ["H", 0.1667, 0.1667, 0.3287], ["H", 0.3333, 0.5, 0.3287], ["H", 0.5, 0.8333, 0.3287], ["H", 0.5, 0.3333, 0.3287], ["H", 0.6667, 0.6667, 0.3287], ["H", 0.8333, 0.0, 0.3287], ["H", 0.6667, 0.1667, 0.3287], ["H", 0.8333, 0.5, 0.3287], ["H", 0.0, 0.8333, 0.3287], ["H", 0.0, 0.3333, 0.3287], ["Si", 0.999, 0.5003, 0.0011], ["Si", 0.1685, 0.832, 0.9989], ["Si", 0.0042, 0.0072, 0.9989], ["Si", 0.1658, 0.3351, 0.0013], ["Si", 0.3328, 0.6631, 0.0], ["Si", 0.3372, 0.1668, 0.9999], ["Si", 0.4969, 0.495, 0.9974], ["Si", 0.6681, 0.8323, 0.9994], ["Si", 0.5014, 0.9989, 0.0005], ["Si", 0.6677, 0.3335, 0.0006], ["Si", 0.833, 0.6697, 0.9989], ["Si", 0.8336, 0.1665, 0.0018], ["C", 0.167, 0.6669, 0.0135], ["C", 0.3329, 0.9977, 0.013], ["C", 0.1696, 0.1687, 0.0129], ["C", 0.3336, 0.4996, 0.0133], ["C", 0.5009, 0.8314, 0.0123], ["C", 0.5014, 0.3327, 0.0133], ["C", 0.665, 0.6647, 0.0123], ["C", 0.8351, 0.9999, 0.0133], ["C", 0.6668, 0.1659, 0.0142], ["C", 0.8332, 0.503, 0.0127], ["C", 0.0026, 0.8367, 0.0116], ["C", 0.9987, 0.3339, 0.0141], ["Si", 0.1668, 0.667, 0.053], ["Si", 0.3329, 0.9994, 0.0528], ["Si", 0.167, 0.1666, 0.0528], ["Si", 0.3338, 0.5, 0.0527], ["Si", 0.5003, 0.8326, 0.0526], ["Si", 0.5002, 0.3335, 0.0527], ["Si", 0.6658, 0.6657, 0.0522], ["Si", 0.8337, 0.9996, 0.0529], ["Si", 0.6663, 0.1663, 0.0533], ["Si", 0.8328, 0.5009, 0.0527], ["Si", 0.0007, 0.8343, 0.0522], ["Si", 0.9997, 0.3336, 0.0534], ["C", 0.1667, 0.5, 0.0661], ["C", 0.3333, 0.8333, 0.0661], ["C", 0.1667, 1.0, 0.0661], ["C", 0.3333, 0.3333, 0.0661], ["C", 0.5, 0.6667, 0.0661], ["C", 0.5, 0.1667, 0.0661], ["C", 0.6667, 0.5, 0.0661], ["C", 0.8333, 0.8333, 0.0661], ["C", 0.6667, 1.0, 0.0661], ["C", 0.8333, 0.3333, 0.0661], ["C", 0.0, 0.6667, 0.0661], ["C", 0.0, 0.1667, 0.0661], ["Si", 0.1667, 0.5, 0.1059], ["Si", 0.3333, 0.8333, 0.1059], ["Si", 0.1667, 1.0, 0.1059], ["Si", 0.3333, 0.3333, 0.1059], ["Si", 0.5, 0.6667, 0.1059], ["Si", 0.5, 0.1667, 0.1059], ["Si", 0.6667, 0.5, 0.1059], ["Si", 0.8333, 0.8333, 0.1059], ["Si", 0.6667, 1.0, 0.1059], ["Si", 0.8333, 0.3333, 0.1059], ["Si", 0.0, 0.6667, 0.1059], ["Si", 0.0, 0.1667, 0.1059], ["C", 0.1667, 0.6667, 0.1192], ["C", 0.3333, 0.0, 0.1192], ["C", 0.1667, 0.1667, 0.1192], ["C", 0.3333, 0.5, 0.1192], ["C", 0.5, 0.8333, 0.1192], ["C", 0.5, 0.3333, 0.1192], ["C", 0.6667, 0.6667, 0.1192], ["C", 0.8333, 0.0, 0.1192], ["C", 0.6667, 0.1667, 0.1192], ["C", 0.8333, 0.5, 0.1192], ["C", 0.0, 0.8333, 0.1192], ["C", 0.0, 0.3333, 0.1192], ["Si", 0.1667, 0.6667, 0.1589], ["Si", 0.3333, 0.0, 0.1589], ["Si", 0.1667, 0.1667, 0.1589], ["Si", 0.3333, 0.5, 0.1589], ["Si", 0.5, 0.8333, 0.1589], ["Si", 0.5, 0.3333, 0.1589], ["Si", 0.6667, 0.6667, 0.1589], ["Si", 0.8333, 0.0, 0.1589], ["Si", 0.6667, 0.1667, 0.1589], ["Si", 0.8333, 0.5, 0.1589], ["Si", 0.0, 0.8333, 0.1589], ["Si", 0.0, 0.3333, 0.1589], ["C", 1.0, 0.5, 0.172], ["C", 0.1667, 0.8333, 0.172], ["C", 0.0, 0.0, 0.172], ["C", 0.1667, 0.3333, 0.172], ["C", 0.3333, 0.6667, 0.172], ["C", 0.3333, 0.1667, 0.172], ["C", 0.5, 0.5, 0.172], ["C", 0.6667, 0.8333, 0.172], ["C", 0.5, 1.0, 0.172], ["C", 0.6667, 0.3333, 0.172], ["C", 0.8333, 0.6667, 0.172], ["C", 0.8333, 0.1667, 0.172], ["Si", 1.0, 0.5, 0.2118], ["Si", 0.1667, 0.8333, 0.2118], ["Si", 0.0, 0.0, 0.2118], ["Si", 0.1667, 0.3333, 0.2118], ["Si", 0.3333, 0.6667, 0.2118], ["Si", 0.3333, 0.1667, 0.2118], ["Si", 0.5, 0.5, 0.2118], ["Si", 0.6667, 0.8333, 0.2118], ["Si", 0.5, 1.0, 0.2118], ["Si", 0.6667, 0.3333, 0.2118], ["Si", 0.8333, 0.6667, 0.2118], ["Si", 0.8333, 0.1667, 0.2118], ["C", 0.1667, 0.6667, 0.225], ["C", 0.3333, 0.0, 0.225], ["C", 0.1667, 0.1667, 0.225], ["C", 0.3333, 0.5, 0.225], ["C", 0.5, 0.8333, 0.225], ["C", 0.5, 0.3333, 0.225], ["C", 0.6667, 0.6667, 0.225], ["C", 0.8333, 0.0, 0.225], ["C", 0.6667, 0.1667, 0.225], ["C", 0.8333, 0.5, 0.225], ["C", 0.0, 0.8333, 0.225], ["C", 0.0, 0.3333, 0.225], ["H", 0.1667, 0.6667, 0.2475], ["H", 0.3333, 0.0, 0.2475], ["H", 0.1667, 0.1667, 0.2475], ["H", 0.3333, 0.5, 0.2475], ["H", 0.5, 0.8333, 0.2475], ["H", 0.5, 0.3333, 0.2475], ["H", 0.6667, 0.6667, 0.2475], ["H", 0.8333, 0.0, 0.2475], ["H", 0.6667, 0.1667, 0.2475], ["H", 0.8333, 0.5, 0.2475], ["H", 0.0, 0.8333, 0.2475], ["H", 0.0, 0.3333, 0.2475], ["N", 0.0053, 0.9894, 0.614], ["O", 0.8067, 0.8082, 0.6595], ["O", 0.2403, 0.2533, 0.9217], ["O", 0.2187, 0.0619, 0.6662], ["O", 0.8262, 0.166, 0.967], ["O", 0.2945, 0.263, 0.85], ["Ge", 0.7994, 0.8208, 0.728], ["O", 0.9826, 0.2383, 0.9179], ["N", 0.2629, 0.9225, 0.7706], ["N", 0.9971, 0.0151, 0.9609], ["Ge", 0.8364, 0.6919, 0.7805], ["O", 0.7886, 0.8941, 0.8572], ["Ge", 0.508, 0.5471, 0.8027], ["O", 0.4871, 0.6904, 0.6541], ["O", 0.5903, 0.2301, 0.8667], ["Ge", 0.6522, 0.8, 0.6706], ["Ge", 0.4927, 0.8321, 0.6287], ["O", 0.4985, 0.9926, 0.6106], ["Ge", 0.7731, 0.3039, 0.8572], ["Ge", 0.0066, 0.1267, 0.7275], ["Ge", 0.1642, 0.6484, 0.9507], ["O", 0.0229, 0.7817, 0.6594], ["O", 0.4297, 0.6536, 0.7851], ["O", 0.5284, 0.2083, 0.6678], ["O", 0.1668, 0.5732, 0.7752], ["O", 0.0223, 0.5369, 0.6111], ["O", 0.4754, 0.5017, 0.6118], ["N", 0.8293, 0.0022, 0.7424], ["O", 0.9579, 0.8443, 0.7566], ["Ge", 0.5533, 0.2389, 0.7061], ["O", 0.521, 0.3387, 0.9141], ["N", 0.1879, 0.8273, 0.9609], ["O", 0.6491, 0.3167, 0.6123], ["O", 0.8541, 0.6731, 0.8674], ["O", 0.9872, 0.1624, 0.6596], ["O", 0.1642, 0.8857, 0.7157], ["Ge", 0.4051, 0.3253, 0.9426], ["Ge", 0.343, 0.3281, 0.7484], ["Ge", 0.842, 0.041, 0.835], ["O", 0.3409, 0.8363, 0.6501], ["N", 0.3405, 0.1556, 0.9637], ["O", 0.6574, 0.9641, 0.6572], ["Ge", 0.8224, 0.132, 0.6459], ["N", 0.5087, 0.0104, 0.9639], ["Ge", 0.7591, 0.0558, 0.772], ["O", 0.3175, 0.6535, 0.9655], ["O", 0.8106, 0.5193, 0.7664], ["O", 0.3786, 0.7744, 0.7345], ["Ge", 0.5339, 0.1932, 0.9021], ["Ge", 0.0893, 0.9155, 0.6855], ["O", 0.2187, 0.9987, 0.8247], ["Ge", 0.3174, 0.6145, 0.7525], ["Sc", 0.925, 0.4334, 0.7909], ["Ge", 0.6764, 0.1678, 0.9527], ["O", 0.8188, 0.6482, 0.7128], ["N", 0.7004, 0.6308, 0.8104], ["Ge", 0.1488, 0.9606, 0.7479], ["N", 0.4994, 0.3505, 0.7295], ["Ge", 0.0482, 0.407, 0.9017], ["O", 0.6788, 0.3237, 0.9662], ["N", 0.9805, 0.7138, 0.8062], ["Ge", 0.3439, 0.9997, 0.9486], ["Ge", 0.9212, 0.8199, 0.6319], ["O", 0.7557, 0.5072, 0.6605], ["Ge", 0.8331, 0.6023, 0.8336], ["Ge", 0.1785, 0.8414, 0.8057], ["Ge", 0.694, 0.4919, 0.736], ["Sc", 0.3575, 0.029, 0.6394], ["Ge", 0.2089, 0.3681, 0.846], ["N", 0.8189, 0.4294, 0.8281], ["O", 0.6928, 0.67, 0.7541], ["O", 0.3747, 0.0289, 0.9114], ["O", 0.1497, 0.3305, 0.9672], ["O", 0.8432, 0.6941, 0.9642], ["O", 0.1809, 0.8301, 0.6109], ["O", 0.2876, 0.3718, 0.6591], ["N", 0.3393, 0.6696, 0.6096], ["O", 0.6839, 0.838, 0.9647], ["O", 0.8347, 0.6678, 0.6106], ["Ge", 0.7006, 0.3341, 0.6473], ["O", 0.6457, 0.7771, 0.7066], ["O", 0.1839, 0.4299, 0.8771], ["O", 0.8247, 0.1524, 0.6099], ["N", 0.8268, 0.2871, 0.6608], ["O", 0.1392, 0.5818, 0.9161], ["O", 0.7847, 0.9688, 0.8015], ["O", 0.1915, 0.5423, 0.6515], ["O", 0.0062, 0.5123, 0.9666], ["O", 0.0374, 0.1433, 0.8356], ["O", 0.3232, 0.1536, 0.612], ["O", 0.9051, 0.4005, 0.8824], ["Sc", 0.0502, 0.3824, 0.6773], ["O", 0.3128, 0.4698, 0.7359], ["Ge", 0.333, 0.5055, 0.6329], ["O", 0.8188, 0.8275, 0.9131], ["Ge", 0.8378, 0.8436, 0.9498], ["N", 0.1747, 0.1465, 0.7451], ["O", 0.8535, 0.2423, 0.7773], ["O", 0.6809, 0.1814, 0.9162], ["O", 0.5709, 0.9943, 0.7721], ["O", 0.0714, 0.9693, 0.877], ["Ge", 0.2674, 0.6011, 0.8096], ["Ge", 0.1865, 0.6747, 0.6287], ["Ge", 0.8836, 0.8411, 0.8799], ["O", 0.1209, 0.4274, 0.8202], ["O", 0.7786, 0.1544, 0.8431], ["O", 0.9655, 0.959, 0.7048], ["O", 0.468, 0.0635, 0.7212], ["N", 0.7396, 0.3734, 0.7145], ["N", 0.4867, 0.4841, 0.9625], ["Ge", 0.0834, 0.1928, 0.9422], ["O", 0.0293, 0.5515, 0.6921], ["O", 0.0397, 0.2864, 0.7144], ["Sc", 0.165, 0.1845, 0.638], ["O", 0.4065, 0.3826, 0.7841], ["Ge", 0.1579, 0.0799, 0.8483], ["Ge", 0.8595, 0.5256, 0.6909], ["Ge", 0.4236, 0.9445, 0.75], ["O", 0.3821, 0.5366, 0.8308], ["O", 0.1813, 0.3468, 0.61], ["O", 0.2705, 0.758, 0.8215], ["O", 0.6446, 0.8385, 0.6098]]}, "definitions": "The barrier for holes is the channel's valence edge less the insulator's, and that for electrons is the insulator's conduction edge less the channel's. By our own rule, the glass's valence edge passes over one filled level for every 20 anions, which in oxides usually puts it 0.2 to 0.7 eV under the highest, and with nitrogen can put it further. Its conduction edge passes over up to as many empty levels that are spread over fewer than ten atoms.", "run_times": ["r²SCAN and HSE06 on the channel's crystal (8 atoms): 8 s on 16 vCPUs (Intel Xeon).", "melt, quench and vibrations of the glass with PET-MAD, 6 runs (111 atoms): 2,089 to 2,262 s each on 4 vCPUs (AMD EPYC).", "r²SCAN relaxation of the glass in the DFT code, 6 runs (111 atoms): 370 to 761 s each on 16 vCPUs (AMD EPYC, Intel Xeon).", "levels of the glass in the DFT code, once with HSE06 and twice with dielectric-dependent PBE0, 6 runs (111 atoms): 310 to 1,553 s each on 16 vCPUs (AMD EPYC, Intel Xeon).", "melt and quench of the insulator on the channel with PET-MAD, 10 runs (290 atoms): 1,181 to 2,045 s each on 16 vCPUs (AMD EPYC).", "r²SCAN relaxation of the stack in the DFT code, 10 runs (386 atoms): 203 to 824 s each on 16 vCPUs (AMD EPYC, Intel Xeon)."]}